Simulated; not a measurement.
{"formula": "La5CoAu2", "space_group": "Pbam", "property": "Bader charges", "method": {"name": "r²SCAN, with Bader's analysis of the density", "program": "our DFT code", "known_error": "In our tests on over 100 crystals, our DFT code's and VASP's mean charges of an element differed by 0.01 e in the median, and by about 0.3 e at most, in perchlorates, where our DFT code's match a calculation with all the electrons."}, "notes": ["Sites are numbered by element in the order of the structure's list, and are given only where an element's atoms differ by 0.05 e or more.", "A Bader charge is not an oxidation state: in a salt it's usually smaller, and in an alloy it also counts how the atoms share the space.", "Our own script averages the atoms' charges, and gives any maximum of the density on a bond between two like atoms of a non-metal or metalloid to those atoms.", "Electrons between the atoms, as in an electride, count as an atom's unless the density has a maximum there.", "The values leave out spin–orbit coupling.", "The remaining notes are on the crystal's structure and ground state.", "r²SCAN puts the magnetic metals Cr, Fe and Co too low in energy beside many of their compounds, so one that has been made can seem unstable, most of all where that element is among its competing phases."], "structure": {"cell": {"a": 9.006, "b": 12.851, "c": 4.025}, "sites": [["La", "2a", 0, 0, 0], ["La", "4g", 0.1539, 0.2933, 0], ["La", "4h", 0.1642, 0.5673, 0.5], ["Co", "2c", 0, 0.5, 0], ["Au", "4h", 0.0684, 0.824, 0.5]], "relaxed_in": "r²SCAN", "starting_structure": "a calculated one from the Alexandria database"}, "values": {"mean_charges_e": {"La": 1.07, "Co": -1.61, "Au": -1.86}, "charges_of_unlike_sites_e": {"La1": 1.06, "La2": 1.3, "La3": 0.83}, "mean_basin_volumes_Å3": {"La": 27.0, "Co": 25.1, "Au": 36.3}}, "ground_state": {"method": "r²SCAN", "program": "our DFT code", "energy_above_hull_meV_per_atom": 9, "magnetic_order": "none"}, "run_times": {"this_property": ["Our DFT code, r²SCAN single point with Bader charges (16 atoms, 192 k-points): 32 s on 16 vCPUs (AMD EPYC)."]}}